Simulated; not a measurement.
{"series": "CH3NHCH2*, on the clean faces of conductors", "what_changes": "the face", "about": "These values are gathered from the members' own records, and the series may have further members that aren't given here. A pair of members is compared in the methods that have both. The methods disagree on it if two put it in opposite orders, each by more than any stated margin, and it's otherwise too close to tell if one is within that margin. Signs are counted likewise. A percentage is null where the mean size is within the margin. Agreement between methods doesn't show that they're right.", "quantities": [{"quantity": "the energy of 2 CH4(g) + NH3(g) → CH3NHCH2* + 2.5 H2(g), in eV", "methods_and_checks": ["Plane-wave PAW DFT. rev-vdW-DF2 made the structures and vibrations, from starts that learned potentials proposed, and r²SCAN+rVV10, optB88-vdW and RPBE are single points on those structures. optB88-vdW is close kin to rev-vdW-DF2, so their agreement shows little, and RPBE has no dispersion, so it binds large fragments too weakly. A star marks what is adsorbed. Each fragment is alone in its cell on a clean face, where a film that grows is crowded and rough. Energies are electronic, with no zero-point energy unless they say so. Against 9 binding energies of H, O and small molecules on Ru, Rh and Ir, derived from measurements, the mean absolute error was 0.33 eV (29% of the mean size) in rev-vdW-DF2, 0.49 (43%) in r²SCAN+rVV10, 0.33 (29%) in optB88-vdW and 0.29 (25%) in RPBE. In rev-vdW-DF2, all of them were too strong. RPBE's error is mostly that of NH₃ and two alkanes, which it binds too weakly or not at all. In rev-vdW-DF2, 7 differences between them of over 0.2 eV (0.61 on average) were 25% off, and 100% had the right sign. So rev-vdW-DF2 missed our pass mark (0.2 eV and 25%, with differences under 50% off and 85% right in sign). Trends between faces are barely tested. No measured case had a halogen, a precursor or a large ligand, or was on Mo or a compound."], "members": [{"member": "Co(0001)", "rev-vdW-DF2": 1.29, "r²SCAN+rVV10": 1.47, "optB88-vdW": 1.33, "RPBE": 2.68}, {"member": "CoAl(110)", "rev-vdW-DF2": 1.17, "r²SCAN+rVV10": 1.25, "optB88-vdW": 1.22, "RPBE": 2.38}, {"member": "CoSi₂(110)", "rev-vdW-DF2": 0.83, "r²SCAN+rVV10": 0.92, "optB88-vdW": 0.76, "RPBE": 2.01}, {"member": "CoSi₂(111)", "rev-vdW-DF2": 1.4, "r²SCAN+rVV10": 1.41, "optB88-vdW": 1.44, "RPBE": 2.51}, {"member": "Cu(111)", "rev-vdW-DF2": 2.06, "r²SCAN+rVV10": 2.1, "optB88-vdW": 2.02, "RPBE": 3.24}, {"member": "Ir(111)", "rev-vdW-DF2": 0.57, "r²SCAN+rVV10": 0.58, "optB88-vdW": 0.57, "RPBE": 1.9}, {"member": "Mo(110)", "rev-vdW-DF2": 0.63, "r²SCAN+rVV10": 0.73, "optB88-vdW": 0.65, "RPBE": 1.9}, {"member": "Ni(111)", "rev-vdW-DF2": 1.25, "r²SCAN+rVV10": 1.4, "optB88-vdW": 1.26, "RPBE": 2.61}, {"member": "Rh(111)", "rev-vdW-DF2": 0.85, "r²SCAN+rVV10": 0.91, "optB88-vdW": 0.83, "RPBE": 2.16}, {"member": "Ru(0001)", "rev-vdW-DF2": 0.76, "r²SCAN+rVV10": 0.82, "optB88-vdW": 0.82, "RPBE": 2.15}, {"member": "Ru(10-11)", "rev-vdW-DF2": 0.58, "r²SCAN+rVV10": 0.63, "optB88-vdW": 0.63, "RPBE": 1.92}, {"member": "W(110)", "rev-vdW-DF2": 0.48, "r²SCAN+rVV10": 0.5, "optB88-vdW": 0.52, "RPBE": 1.73}, {"member": "δ-Ni₂Si(100)", "rev-vdW-DF2": 1.17, "r²SCAN+rVV10": 1.25, "optB88-vdW": 1.16, "RPBE": 2.27}], "agreement": {"margin": 0.05, "all methods but RPBE": {"on_each_member's_sign": {"agree": 13, "disagree": 0}, "on_each_pair's_order": {"agree": 67, "disagree": 2, "too_close_to_tell": 9}}, "all methods": {"on_each_member's_sign": {"agree": 13, "disagree": 0}, "on_each_pair's_order": {"agree": 66, "disagree": 3, "too_close_to_tell": 9}}, "r²SCAN+rVV10 against rev-vdW-DF2": {"on_each_member's_sign": {"agree": 13, "disagree": 0}, "on_each_pair's_order": {"agree": 71, "disagree": 1, "too_close_to_tell": 6}, "mean_difference": 0.0715, "mean_absolute_difference_as_percent_of_the_mean_size": 7.1, "mean_absolute_difference_in_changes_between_members_as_percent_of_their_mean_size": 11.6}, "optB88-vdW against rev-vdW-DF2": {"on_each_member's_sign": {"agree": 13, "disagree": 0}, "on_each_pair's_order": {"agree": 69, "disagree": 1, "too_close_to_tell": 8}, "mean_difference": 0.0131, "mean_absolute_difference_as_percent_of_the_mean_size": 3.5, "mean_absolute_difference_in_changes_between_members_as_percent_of_their_mean_size": 9.1}, "RPBE against rev-vdW-DF2": {"on_each_member's_sign": {"agree": 13, "disagree": 0}, "on_each_pair's_order": {"agree": 68, "disagree": 3, "too_close_to_tell": 7}, "mean_difference": 1.26, "mean_absolute_difference_as_percent_of_the_mean_size": 125.9, "mean_absolute_difference_in_changes_between_members_as_percent_of_their_mean_size": 23.8}}}]}